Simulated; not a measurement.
{"material": "amorphous SiO₂/largely crystalline HfO₂ with an oxide layer of 50% Dy and 50% Ra, at 3.6×10¹⁴ cations/cm²", "family": "thinner and thicker dipole layers between amorphous silica and largely crystalline hafnia", "design": {"dopant": "Ra", "codopant": "Dy", "share": 50, "cations": 4}, "added_cations_1e14_per_cm2": {"Dy": 1.81, "Ra": 1.81}, "method": "Learned potentials made this structure. NEP89 quenched the two films, and PET-MAD relaxed them, and then, with every mass set to 25 u, melted the middle of the stack at 5000 K, held it at 3200 K for 4.5 ps, cooled it to 1400 K in 9 ps and then to 100 K, and relaxed it. r²SCAN in our DFT code at 500 eV (PAW, Γ point, dipole correction) then relaxed it for up to 12 steps, towards 0.12 eV/Å. Atoms tagged 0 stayed where the potentials put them, and those tagged 2 moved as one body. The undoped stacks' and crystalline oxides' values were calculated beforehand in our DFT code, with the same PAW files. A threshold shift is the vacuum step of a blank, which is the same stack with a layer of HfO₂, less this stack's. The learned potential is poor for open 4f shells, so it melted Y in place of Dy, and only the DFT relaxation tells the two apart. There Dy is trivalent, with its 4f electrons held in the core, so their levels are left out of the gap. The blank's layer has as many cations as this one. What HSE06 adds to the blank is taken from a blank with eight. No cell was tested for whether bonds still join the silica to the hafnia.", "check_against_measurements": {"summary": "At these doses this method failed its check, on La, Al and Y. With 4 cations their shifts from the blank were 0.165 V off (root mean square), where predicting no shift gives 0.166, and with 12 they were 0.37 V off, against 0.29. From the stack with no layer, which wasn't the check's zero, they were 0.05 and 0.20 V off. At both doses the three came out in the measured order, and differences between them were 0.04 and 0.31 V off, against 0.26 and 0.47 for predicting none. The measured values were interpolated or scaled from other doses. The other elements, and the gap, thickness and energy, are unchecked.", "properties": {}}, "limits": "There is no silicon channel, gate metal or fixed charge, and the layer was put at the interface by hand. The potentials have no explicit long-range electrostatics. PET-MAD's energies favour large dipoles more than r²SCAN's do, so it probably exaggerates differences between layers. The slab's free faces can set its gap. The melt's height is fixed by an assumed volume for each oxide, which the added thickness mostly repeats.", "caution": "Some of these results are doubtful; see the notes after them.", "zero_of_the_shifts": "The blank only adds HfO₂ to HfO₂, which should shift nothing, yet its vacuum step lies 0.21 ± 0.05 V from that of the stack with no layer, for an unknown cause. So the zero of these shifts is unsure by about that much, and those from the blank were mostly more negative than the measured ones.", "cells": 128, "threshold_shift_V": {"mean": -0.518, "standard_error": 0.079}, "added_thickness_angstrom": {"mean": 1.606, "standard_error": 0.024}, "slab_gap_r2SCAN_plus_HSE06_opening_eV": {"mean": 4.97, "standard_error": 0.046}, "energy_per_cation_from_crystalline_oxide_eV": {"mean": -0.859, "standard_error": 0.068}, "single_cells_shifts_V": [0.24, -1.64, 0.27, 0.56, 0.42, 0.78, -0.09, -0.11, -0.93, -0.57, -1.01, -0.76, -0.0, -0.92, -1.59, 0.33, -1.42, -1.05, -0.27, -1.48, -0.23, -0.59, -1.94, -0.46, -1.21, -0.96, 0.7, -0.92, -2.17, -1.51, 0.56, -0.56, -0.62, -1.13, 0.01, -0.42, -0.74, -0.09, -0.99, -0.99, -0.97, -1.48, 0.33, 0.04, 0.08, -0.8, -1.46, -0.2, 0.17, 1.24, 0.07, -1.81, 1.15, 0.21, -0.15, 0.67, -2.77, -1.15, -0.11, -0.71, 0.11, -2.07, -0.4, -0.11, -0.49, -2.0, -1.44, -0.08, 0.84, -1.27, 0.37, -0.65, 1.37, -0.78, -1.71, -0.76, 0.52, -0.61, -1.66, -1.34, 0.36, 0.85, -0.64, 0.32, -1.32, -0.68, 0.13, 0.59, -0.97, -1.42, 1.39, -0.66, -0.6, 0.48, -0.64, 0.88, -1.24, -1.4, -2.24, -1.64, -0.8, -0.8, 0.08, -0.27, -1.12, -0.86, -0.31, -1.09, -2.01, -1.06, -0.6, -1.19, -0.7, 0.76, -0.33, 1.47, -1.5, -0.07, 1.38, -1.22, -0.17, 0.77, -0.86, -2.19, -1.44, -0.6, 0.72, -0.66], "report": "Means over 128 cells, each ± its standard error. Learned potentials melted, quenched and relaxed them, and r²SCAN relaxed their middles further.\nThreshold shift from the blank: −0.52 ± 0.08 V. Single cells scatter by 0.89 V, with quartiles of −1.13, −0.62 and +0.09 V.\nThat is a dipole of −0.38 ± 0.06 D for each added cation, counted positive where the hafnia's side is positive.\nFrom the stack with no layer, the shift would be −0.31 ± 0.08 V. At this dose that zero came nearer the measurements, on the three elements that were compared.\nFormal ionic charges on the same atoms, with no electronic screening, would give −0.87 ± 0.32 V from the blank.\nIn 4 of the cells, HSE06 at fixed atoms moves the shift by +0.01 ± 0.01 V. That isn't included.\nMeasured with Dy alone, in other stacks: about −0.25 V from a 1 nm cap, of which an unknown share reached the interface (Van Elshocht et al., Journal of Vacuum Science and Technology B 27, 209, 2009).\nNo measured shift was compared for Ra.\nDy: effective coordination number 4.8, with Dy–O bonds of 2.23 Å. Of its oxygens, 51% also bind Si and 64% Hf. Its depths have a standard deviation of 1.6 Å.\nRa: effective coordination number 6.2, with Ra–O bonds of 2.82 Å. Of its oxygens, 36% also bind Si and 76% Hf. Its depths have a standard deviation of 1.5 Å.\nAgainst the stack with no layer, Si–O–Si bridges change by −0.5 ± 0.2 a cell, and oxygens on just one Si by +1.2 ± 0.3. Against the blank, whose HfO₂ itself opens about two bridges, they change by +1.0 ± 0.2 and −1.9 ± 0.3.\nThickness added to the stack with no layer: +1.61 ± 0.02 Å. The melt was held 1.55 Å taller, by an assumed 42.6 Å³ for each added cation with its oxygen, so this thickness mostly repeats an input.\nGap of the whole slab: 4.97 ± 0.05 eV, against 5.13 in the blank. It is r²SCAN's mean of 3.94 eV, plus the 1.03 eV that HSE06 adds in 4 of the cells.\nIn r²SCAN the highest filled state lies 94% on O, with 31% in the two unmelted outer layers. In r²SCAN the lowest empty state lies 49% on O, 40% on Hf, 6% on Si, with 54% in the two unmelted outer layers. A state's shares are as our DFT code divides it among the atoms, and another division would give other shares.\nEnergy to take in a cation from Dy₂O₃ (space group 206, relaxed in r²SCAN in VASP) and RaO (space group 225, relaxed in r²SCAN in VASP): −0.86 ± 0.07 eV. It includes what the fast quench leaves in the glass.\nThe learned potential is poor for open 4f shells, so it melted Y in place of Dy, and only the DFT relaxation tells the two apart. There Dy is trivalent, with its 4f electrons held in the core, so their levels are left out of the gap.\nThe blank's layer has as many cations as this one. What HSE06 adds to the blank is taken from a blank with eight. No cell was tested for whether bonds still join the silica to the hafnia.\nr²SCAN's root mean square force on the melted atoms was 0.29 eV/Å before it relaxed them. The largest force left in a cell has a median of 0.10 eV/Å, and is at most 3.90.", "notes_on_the_results": {"known_limit": "Where our DFT code holds a lanthanide's 4f shell in the core, it uses pslibrary's PAW files with an added f projector. That projector was set by agreement with VASP, so a repeat in VASP isn't wholly independent. "}, "run_times": ["melt and quench of 2 cells with the learned potential PET-MAD, 64 runs (153 atoms): 2,595 to 5,361 s each on 4 vCPUs (AMD EPYC, Intel Xeon).", "r²SCAN relaxation in our DFT code, 128 runs (153 atoms): 208 to 2,687 s each on 16 vCPUs (AMD EPYC, Intel Xeon).", "HSE06 single point in our DFT code, 4 runs (153 atoms): 413 to 945 s each on 16 vCPUs (AMD EPYC, Intel Xeon)."]}